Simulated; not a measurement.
{"formula": "FePd6In", "space_group": "P4/mmm", "property": "magnetic ground state among collinear orders", "method": {"name": "r²SCAN", "program": "dft", "known_error": "On metals of V to Ni other than oxides and halides in our tests, it told rightly whether a magnet has a net moment or is an antiferromagnet in 82 of 96, made strong magnets' net moments 14% too large on average, and gave moments to 13 of 22 that have no magnetic order. Its competing phases and elements may have used any of our builds. Put on one zero, their energies agreed within 0.13 meV per atom in nine of ten, but about one magnetic run in fifty ended in another state."}, "notes": ["The moments are spins alone, and a site's is that within a sphere whose radius is about 0.4 of its atom's shortest bond.", "A label such as Pd1 counts that element's sites, in the structure's order.", "Moments that are too large can reverse the polarisation's sign, as they do in iron.", "r²SCAN puts the magnetic metals Cr, Fe and Co too low in energy beside many of their compounds, so one that has been made can seem unstable, most of all where that element is among its competing phases.", "In our tests r²SCAN made most magnetic metals' net moments too large, a few by over half. A weak moment can be several times too large, and even a large one may not be real."], "caution": "Some of these results are doubtful; see the notes after them.", "structure": {"cell": {"a": 3.943, "c": 7.812}, "sites": [["Fe", "1a", 0, 0, 0], ["Pd", "1c", 0.5, 0.5, 0], ["Pd", "1d", 0.5, 0.5, 0.5], ["Pd", "4i", 0, 0.5, 0.238], ["In", "1b", 0, 0, 0.5]], "relaxed_in": "r²SCAN", "starting_structure": "a calculated one from the Alexandria database"}, "values": {"magnetic_order": "ferromagnetic", "kind_of_order_is_decided_in_this_method": true, "net_moment_μB_per_formula_unit": 4.6, "magnetisation_T": 0.44, "site_moments_μB": {"Fe": 3.58, "Pd1": 0.29, "Pd2": 0.09, "Pd3": 0.22}, "spin_polarisation_at_fermi_level_percent": -29, "list_of_orders": [{"order": "parallel spins", "energy_meV_per_magnetic_atom": 0}, {"order": "spins opposed in none of the Fe–Fe pairs at 3.95 Å and half at 7.79 Å", "energy_meV_per_magnetic_atom": 18.9}, {"order": "spins opposed in none of the Fe–Fe pairs at 3.95 Å and all at 7.79 Å", "energy_meV_per_magnetic_atom": 41}, {"order": "spins opposed in half of the Fe–Fe pairs at 3.95 Å and none at 7.79 Å", "energy_meV_per_magnetic_atom": 81}, {"order": "spins opposed in all of the Fe–Fe pairs at 3.95 Å and all at 7.79 Å", "energy_meV_per_magnetic_atom": 116}]}, "ground_state": {"method": "r²SCAN", "program": "dft", "energy_above_hull_meV_per_atom": 17}, "notes_on_the_results": {"notes": ["By their coarse meshes of k-points, the list's energies can be several meV off.", "The polarisation is averaged over about 0.1 eV, and is negative since it favours the minority spin.", "This is the lowest state found from eight collinear starts. The list's distances and energies, per Fe, are from rougher runs with fewer k-points, on the structure relaxed from parallel spins. With the full k-points, and relaxed only where that promised a gain, the best other state of short period (spins opposed in none of the pairs at 3.95 Å and all at 7.79 Å) lies 40 meV per Fe higher. An order that turns over less often, as with two layers up and two down, or unevenly, as with one spin in four, lies closer to parallel spins, at +16.5 meV per Fe with the full k-points, but isn't counted as the best other state. The list leaves out further states, from +87 up."]}}